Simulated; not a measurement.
{"formula": "Na3LiCuTeO6", "space_group": "C2", "property": "relaxed structure and formation energy", "method": {"name": "r²SCAN+U (U = 3 eV on Cu)", "program": "dft", "known_error": "On oxides, oxysalts and halides of mono- and divalent Cu in our tests, each left out of the fit of its elements' energies, it missed measured formation enthalpies by 0.02 eV per atom on average. Its competing phases and elements may have used any of our builds. Put on one zero, their energies agreed within 0.13 meV per atom in nine of ten, but about one magnetic run in fifty ended in another state."}, "notes": ["A learned potential took the relaxation's first steps, and DFT finished it. No distortion of lower symmetry was looked for, except any that an order of spins or orbitals brings, so the crystal may be unstable against one.", "The values with spin–orbit coupling rest on a further run, with no atom moved and the spins started along c. All the others leave it out.", "The hull is built from a list of measured and predicted phases of these elements, in the same method. Most of those were relaxed by a learned potential and then loosely by DFT, which in a few left the potential's cell as it was.", "The energies of the metals with a U, and of O₂, F₂ and Cl₂, each have a shift that is fitted to measured formation enthalpies.", "A label such as Na1 counts that element's sites, in the structure's order.", "Our list of phases has no other structure of this formula, so none was compared.", "In our tests on ten oxides and oxychlorides of divalent Cu, the gap in r²SCAN with a U missed measured ones by 0.4 eV on average, and was from 1.0 too narrow to 0.4 too wide.", "r²SCAN+U can choose the wrong magnetic order, or give one to a crystal that really has none."], "caution": "Some of these results are doubtful; see the notes after them.", "structure": {"cell": {"a": 5.522, "b": 8.939, "c": 5.705, "beta": 111.6}, "sites": [["Na", "2a", 0, 0, 0], ["Na", "2a", 0, 0.3204, 0], ["Na", "2a", 0, 0.6708, 0], ["Li", "2b", 0, 0.1597, 0.5], ["Cu", "2b", 0, 0.8283, 0.5], ["Te", "2b", 0, 0.4911, 0.5], ["O", "4c", 0.2044, 0.6546, 0.709], ["O", "4c", 0.2111, 0.3428, 0.7237], ["O", "4c", 0.2408, 0.4897, 0.3167]], "relaxed_in": "r²SCAN+U (U = 3 eV on Cu)", "before_relaxation": {"source": "a calculated one from the Open Quantum Materials Database", "space_group": "C2", "cell": {"a": 5.406, "b": 9.022, "c": 5.614, "beta": 110}, "sites": [["Na", "2a", 0, 0, 0], ["Na", "2a", 0, 0.3188, 0], ["Na", "2a", 0, 0.674, 0], ["Li", "2b", 0, 0.1615, 0.5], ["Cu", "2b", 0, 0.8289, 0.5], ["Te", "2b", 0, 0.492, 0.5], ["O", "4c", 0.2104, 0.6553, 0.7071], ["O", "4c", 0.2146, 0.3434, 0.7222], ["O", "4c", 0.2444, 0.4916, 0.3057]]}}, "values": {"formation_energy_eV_per_atom": -1.664, "energy_above_hull_meV_per_atom": 10, "band_gap_eV": 2.12, "gap_is_direct": false, "least_direct_gap_eV": 2.2, "density_g_per_cm3": 4.61, "volume_Å3_per_atom": 10.91, "magnetic_order": "ferromagnetic", "kind_of_order_is_decided_in_this_method": false, "net_moment_μB_per_formula_unit": 1.0, "formation_energy_with_spin_orbit_eV_per_atom": -1.658, "band_gap_with_spin_orbit_eV": 2.12, "dimensions_of_bonding": 3, "is_polar": true, "nearest_neighbours_Å": {"Te–O": 1.91, "Cu–O": 2.03, "Li–O": 2.09, "Na–O": 2.27}, "neighbours": {"Na1": "6 O (2 at 2.27, 2 at 2.31 and 2 at 2.69 Å) [NaO₆ octahedron, uneven bonds, angles 75 to 106°]", "Na2": "6 O (2 at 2.29, 2 at 2.36 and 2 at 2.37 Å) [NaO₆ octahedron, angles 73 to 103°]", "Na3": "6 O (2 at 2.33, 2 at 2.35 and 2 at 2.43 Å) [NaO₆ octahedron, angles 73 to 102°]", "Li": "6 O (2 at 2.09, 2 at 2.14 and 2 at 2.35 Å) [LiO₆ octahedron, uneven bonds, angles 76 to 102°]", "Cu": "6 O (4 at 2.03 and 2 at 2.39 Å) [CuO₆ octahedron, uneven bonds, angles 76 to 100°]", "Te": "6 O (2 at 1.91, 2 at 1.96 and 2 at 1.97 Å) [TeO₆ octahedron, angles 84 to 92°]", "O1": "1 Te at 1.96 Å, 1 Cu at 2.03 Å (Te–O–Cu 98°), 3 Na (1 at 2.31, 1 at 2.33 and 1 at 2.37 Å) and 1 Li at 2.35 Å", "O2": "1 Te at 1.91 Å, 1 Li at 2.14 Å, 3 Na (1 at 2.27, 1 at 2.29 and 1 at 2.35 Å) and 1 Cu at 2.39 Å", "O3": "1 Te at 1.97 Å, 1 Cu at 2.03 Å, 1 Li at 2.09 Å and 3 Na (1 at 2.36, 1 at 2.43 and 1 at 2.69 Å)"}, "shortest_distances_of_other_pairs_Å": {"Na–Na": 2.86, "Li–Cu": 2.96, "Na–Cu": 3.16, "Na–Li": 3.16}, "lowest_mixture_of_other_formulas": [{"formula": "Na4CuTeO6", "space_group": "C2/c", "share_of_atoms": 0.75, "formation_energy_eV_per_atom": -1.636, "structure_is_from": "OQMD"}, {"formula": "Li4TeO5", "space_group": "P-1", "share_of_atoms": 0.208, "formation_energy_eV_per_atom": -1.981, "structure_is_from": "the Materials Project"}, {"formula": "CuO", "space_group": "C2/c", "share_of_atoms": 0.042, "formation_energy_eV_per_atom": -0.813, "structure_is_from": "the Materials Project"}], "energy_above_that_mixture_meV_per_atom": 10}, "notes_on_the_results": {"notes": ["Another state ties with parallel spins, which are shown by convention.", "The lowest orders that were compared lie within 1 meV per magnetic atom of each other, so in this method the crystal would order only below about 10 K, if at all, unless other pairs of spins couple more strongly.", "Through its 6 O, each Na shares edges with 6 Na, 2 Li, 2 Cu and 2 Te, and corners with 2 Li, 2 Cu and 2 Te. Through its 6 O, Li shares edges with 6 Na, 3 Cu and 3 Te, and corners with 6 Na. Through its 6 O, Cu shares edges with 6 Na, 3 Li and 3 Te, and corners with 6 Na. Through its 6 O, Te shares edges with 6 Na, 3 Li and 3 Cu, and corners with 6 Na.", "The formation energy is relative to bcc Na, bcc Li, Cu's fitted energy, trigonal Te and O₂'s fitted energy.", "The magnetic order is undecided, since the lowest states are too close to rank with confidence.", "The gap depends on the order: in r²SCAN+U and on the same k-points, another state, with opposed spins and no net moment, has a gap that is 0.06 eV wider.", "Occupations of the d shells' natural orbitals, out of 1 for each spin, with U = 3 eV on Cu: Cu, majority 1.00 × 3, 0.99 × 2 and minority 1.00 × 3, 0.99, 0.33.", "The electrons with a U may settle in several states, and this is the lowest that a search found in this cell.", "The band gap is indirect, from the zone-boundary point k = (0, 0, 0.5) to the zone-boundary point k = (0, 1, 0.5). Both edges of the gap belong to the minority spin. The least direct gap within one spin lies at a point near k = (0.25, 0.75, 0.18). Here k is in the reciprocal axes of the conventional cell."]}, "run_times": {"relaxation_and_ground_state": ["The learned potential PET-MAD, first guess at the structure, which DFT may not use (12 atoms): 12 s on 4 vCPUs (Intel Xeon).", "r²SCAN+U single point, 10 runs: from 7 s (12 atoms, 60 k-points, light settings) to 26 s (12 atoms, 84 k-points, spin-polarised) on 4 vCPUs, summing to 2.6 min.", "r²SCAN+U single point, 4 runs (spin-polarised): from 13 s (24 atoms, 32 k-points, light settings) to 34 s (24 atoms, 147 k-points) on 16 vCPUs (Intel Xeon), summing to 96 s.", "r²SCAN+U search for the lowest filling of the orbitals, 2 runs (12 atoms, 3×3×3 k-mesh, spin-polarised, light settings): 15 to 19 s each on 4 vCPUs (Intel Xeon).", "r²SCAN+U relaxation (12 atoms, 84 k-points, spin-polarised, 7 steps): 25 s on 16 vCPUs (Intel Xeon).", "r²SCAN+U single point with band energies, 2 runs (12 atoms, 294 k-points, spin-polarised): 34 s (bands at 57 k-points) and 46 s (bands at 151 k-points) on 16 vCPUs (Intel Xeon).", "r²SCAN+U single point with band energies (12 atoms, 60 k-points, bands at 17 k-points, spin-polarised): 14 s on 4 vCPUs (AMD EPYC).", "r²SCAN+U+SOC single point with band energies (12 atoms, 60 k-points, bands at 17 k-points): 32 s on 16 vCPUs (Intel Xeon).", "Together these used 76 vCPU-minutes."]}}